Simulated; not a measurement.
{"formula": "BeCN2", "space_group": "I-4m2", "property": "Seebeck coefficient against doping and temperature", "of": {"carriers": "holes"}, "method": {"name": "Boltzmann equation at a constant relaxation time, on r²SCAN's bands with spin–orbit coupling", "program": "The DFT code and BoltzTraP2 26.3.1", "known_error": "In our only tests with gaps over 1 eV in r²SCAN, on three oxides and TiCoSb, whose gaps reach 2.2 eV, it fell short of all 14 measured coefficients, typically by a third."}, "notes": ["BoltzTraP2 interpolated the bands from 405 k-points that symmetry leaves distinct, and misses further points near the edges by about 1 meV.", "Each mass is that of one parabolic band with as many holes and the same conductivity or Seebeck coefficient.", "The values without an axis are for grains of all orientations side by side.", "While one sign of carrier conducts, the coefficient depends on how the relaxation time changes with energy, and not on its length. The second set of values has scattering in proportion to the density of states, which in doped crystals missed measurements by more, nearly always falling short, and sometimes had the wrong sign.", "Doping only moves the Fermi level in the static crystal's bands, which is crude at 10²¹ per cm³. Phonon drag and polarons are left out, and whether the crystal can be so doped or so heated isn't calculated.", "The remaining notes are on the crystal's structure and ground state.", "The gap in r²SCAN is typically 20 to 30% too narrow, by our tests."], "caution": "Some of these results are doubtful; see the notes after them.", "structure": {"cell": {"a": 2.97, "c": 8.571}, "sites": [["Be", "2a", 0, 0, 0], ["C", "2c", 0, 0.5, 0.25], ["N", "4f", 0, 0.5, 0.1076]], "relaxed_in": "r²SCAN", "starting_structure": "a calculated one from the Alexandria database"}, "values": {"net_doping_per_cm3": [1e+18, 1e+19, 1e+20, 1e+21], "seebeck_coefficient_microvolt_per_K": {"300 K": [613, 415, 222, 69], "600 K": [697, 499, 302, 124], "900 K": [747, 549, 351, 165]}, "seebeck_coefficient_with_scattering_by_density_of_states_microvolt_per_K": {"300 K": [561, 365, 182, 47], "600 K": [653, 455, 261, 91], "900 K": [702, 504, 308, 125]}, "seebeck_coefficient_by_axis_microvolt_per_K": {"a": {"300 K": [618, 420, 227, 72], "600 K": [703, 505, 308, 130], "900 K": [755, 557, 360, 173]}, "c": {"300 K": [609, 411, 219, 66], "600 K": [692, 494, 298, 120], "900 K": [741, 542, 345, 158]}}, "conductivity_over_relaxation_time_1e18_per_ohm_m_s": {"300 K": [0.034, 0.34, 3.4, 32], "600 K": [0.033, 0.33, 3.3, 31], "900 K": [0.031, 0.31, 3.1, 30]}, "conductivity_over_relaxation_time_by_axis_1e18_per_ohm_m_s": {"a": {"300 K": [0.02, 0.2, 2.0, 21], "600 K": [0.02, 0.2, 2.0, 20], "900 K": [0.02, 0.2, 2.0, 20]}, "c": {"300 K": [0.061, 0.61, 6.0, 55], "600 K": [0.057, 0.57, 5.7, 53], "900 K": [0.054, 0.54, 5.3, 50]}}, "fermi_level_below_the_valence_band_top_eV": {"300 K": [-0.12, -0.06, 0.01, 0.14], "600 K": [-0.29, -0.17, -0.04, 0.13], "900 K": [-0.48, -0.3, -0.12, 0.1]}, "conductivity_mass_in_electron_masses": {"300 K": [0.83, 0.83, 0.84, 0.88], "600 K": [0.86, 0.86, 0.87, 0.9], "900 K": [0.9, 0.9, 0.9, 0.93]}, "seebeck_mass_in_electron_masses": {"300 K": [2.5, 2.5, 2.5, 2.4], "600 K": [2.4, 2.4, 2.4, 2.3], "900 K": [2.4, 2.4, 2.4, 2.3]}, "highest_power_factor_over_relaxation_time_1e10_W_per_m_K2_s": {"300 K": 19, "600 K": 49, "900 K": 82}, "doping_at_that_power_factor_per_cm3": {"300 K": 3e+20, "600 K": 7e+20, "900 K": 1e+21}, "seebeck_coefficient_at_that_power_factor_microvolt_per_K": {"300 K": 143, "600 K": 148, "900 K": 165}, "gap_of_these_bands_eV": 4.12}, "ground_state": {"method": "r²SCAN", "program": "dft", "energy_above_hull_meV_per_atom": 57, "magnetic_order": "none"}, "notes_on_the_results": {"notes": ["The bands have a gap of 4.12 eV, against a gap of 4.13 eV without spin–orbit coupling.", "Within 0.3 eV of their top, the valence bands have maxima at the zone-boundary point k = (0, 0, 1) (one valley, shared by 2 bands). Here k is in the reciprocal axes of the conventional cell. Valleys with a barrier of under 15 meV between them count as one.", "The highest power factor is sought among the dopings of 10¹⁷ to 10²¹ per cm³ that give the coefficient the carriers' own sign, and leave the Fermi level within 0.5 eV of the gap. At 900 K it is still rising at one of those limits.", "The remaining notes are on the crystal's structure and ground state.", "The crystal lies 57 meV per atom above another structure of this formula, one from our own calculations in space group Cmc2_1."]}, "run_times": {"this_property": ["r²SCAN+SOC single point with band energies, 3 runs (4 atoms, 243 k-points): from 8 s (bands at 100 k-points) to 10 s (bands at 167 k-points) on 4 vCPUs (AMD EPYC), summing to 27 s.", "BoltzTraP2, band interpolation and Boltzmann transport (4 atoms, 8 bands, 405 irreducible k-points): 14 s on 4 vCPUs (AMD EPYC).", "BoltzTraP2, band interpolation and search for valleys (4 atoms, 8 bands, 405 irreducible k-points): 8 s on 4 vCPUs (AMD EPYC).", "Together these used 3.3 vCPU-minutes."]}}